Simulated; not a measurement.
{"formula": "CoGaAl", "space_group": "Pnma", "property": "relaxed structure and formation energy", "method": {"name": "r²SCAN", "program": "dft", "known_error": "On alloys and other crystals with few anions or none in our tests, it missed measured formation enthalpies by 0.05 eV per atom and volumes by 1.5% on average. Its competing phases and elements may have used one too. Put on one zero, their energies agreed within 0.13 meV per atom in nine of ten, but about one magnetic run in fifty ended in another state."}, "notes": ["A learned potential took the relaxation's first steps, and DFT finished it. No distortion of lower symmetry was looked for, except any that an order of spins or orbitals brings, so the crystal may be unstable against one.", "The hull is built from a list of measured and predicted phases of these elements, in the same method. Most of those were relaxed by a learned potential and then loosely by DFT, which in a few left the potential's cell as it was.", "In our tests the cohesive energies of 22 transition metals missed by 0.4 eV per atom on average, and a compound carries its elements' errors in proportion.", "The states at the Fermi level are averaged over about 0.1 eV.", "The formation energy is relative to ferromagnetic fcc Co (lower in r²SCAN than its usual form), α-Ga and fcc Al.", "Our list of phases has no other structure of this formula, so none was compared.", "r²SCAN puts the magnetic metals Cr, Fe and Co too low in energy beside many of their compounds, so one that has been made can seem unstable, most of all where that element is among its competing phases. In our tests, the formation energies of CoSb, Co₂P, Zr₂Co, HfCo₂, FeGe, FeSi and Cr₃Si lay about 0.1 to 0.2 eV per atom above measured ones, but those of Pt's alloys with Cr or Fe (CrPt₃, FePt, FePt₃ and Fe₃Pt) lay about as far below."], "structure": {"cell": {"a": 7.764, "b": 4.02, "c": 5.644}, "sites": [["Co", "4c", 0.1134, 0.25, 0.0012], ["Ga", "4c", 0.3608, 0.25, 0.2532], ["Al", "4c", 0.3571, 0.25, 0.7427]], "relaxed_in": "r²SCAN", "before_relaxation": {"source": "a calculated one from the Alexandria database", "space_group": "Pnma", "cell": {"a": 7.857, "b": 4.038, "c": 5.689}, "sites": [["Co", "4c", 0.1139, 0.25, 0.001], ["Ga", "4c", 0.3636, 0.25, 0.248], ["Al", "4c", 0.3587, 0.25, 0.745]]}}, "values": {"formation_energy_eV_per_atom": -0.264, "energy_above_hull_meV_per_atom": 95, "cohesive_energy_eV_per_atom": 3.98, "band_gap_eV": 0.0, "states_at_fermi_level_per_eV_per_atom": 0.44, "unenhanced_sommerfeld_coefficient_mJ_per_K2_per_mol_of_atoms": 1.03, "density_g_per_cm3": 5.87, "volume_Å3_per_atom": 14.68, "magnetic_order": "none", "dimensions_of_bonding": 3, "is_polar": false, "nearest_neighbours_Å": {"Co–Al": 2.39, "Co–Ga": 2.39}, "neighbours": {"Co": "4 Al (1 at 2.39, 1 at 2.42 and 2 at 2.44 Å), 4 Ga (1 at 2.39, 1 at 2.40 and 2 at 2.46 Å) and 2 Co at 2.67 Å", "Ga": "4 Co (1 at 2.39, 1 at 2.40 and 2 at 2.46 Å) and 6 Al at 2.63 to 2.97 Å", "Al": "4 Co (1 at 2.39, 1 at 2.42 and 2 at 2.44 Å) and 6 Ga at 2.63 to 2.97 Å"}, "shortest_distances_of_other_pairs_Å": {"Al–Al": 3.84, "Ga–Ga": 3.87}, "lowest_mixture_of_other_formulas": [{"formula": "CoAl", "space_group": "Pm-3m", "share_of_atoms": 0.667, "formation_energy_eV_per_atom": -0.537, "structure_is_from": "the Materials Project"}, {"formula": "Ga", "share_of_atoms": 0.333}], "energy_above_that_mixture_meV_per_atom": 95}, "notes_on_the_results": {"notes": ["No lower state came from starting with parallel or opposed spins."]}, "run_times": {"relaxation_and_ground_state": ["The learned potential PET-OMat, first guess at the structure, which DFT may not use (12 atoms): 9 s on 4 vCPUs (AMD EPYC).", "r²SCAN single point, 9 runs (12 atoms): from 12 s (200 k-points, light settings) to 45 s (200 k-points, spin-polarised, light settings) on 4 vCPUs (AMD EPYC), summing to 3.5 min.", "r²SCAN single point, 3 runs (spin-polarised, light settings): from 9 s (12 atoms, 200 k-points) to 17 s (24 atoms, 5×5×5 k-mesh) on 16 vCPUs (AMD EPYC), summing to 43 s.", "r²SCAN relaxation (12 atoms, 210 k-points, 6 steps): 13 s on 16 vCPUs (AMD EPYC).", "r²SCAN single point with band energies (12 atoms, 240 k-points, bands at 240 k-points): 11 s on 16 vCPUs (AMD EPYC).", "Together these used 33 vCPU-minutes."]}}